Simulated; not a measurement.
{"formula": "Ba3LaInW2O12", "space_group": "R3m", "property": "relaxed structure and formation energy", "method": {"name": "r²SCAN", "program": "dft", "known_error": "On oxides and halides in our tests, it missed measured formation enthalpies by 0.07 eV per atom and volumes by 1% on average. Its competing phases and elements may have used any of our builds. Put on one zero, their energies agreed within 0.13 meV per atom in nine of ten, but about one magnetic run in fifty ended in another state."}, "notes": ["A learned potential took the relaxation's first steps, and DFT finished it. No distortion of lower symmetry was looked for, except any that an order of spins or orbitals brings, so the crystal may be unstable against one.", "The values with spin–orbit coupling rest on a further run, with no atom moved. All the others leave it out.", "The hull is built from a list of measured and predicted phases of these elements, in the same method. Most of those were relaxed by a learned potential and then loosely by DFT, which in a few left the potential's cell as it was.", "In our tests the cohesive energies of 22 transition metals missed by 0.4 eV per atom on average, and a compound carries its elements' errors in proportion.", "A label such as Ba1 counts that element's sites, in the structure's order.", "Our list of phases has no other structure of this formula, so none was compared.", "The relaxed crystal is itself among the listed phases, one from the Materials Project.", "In a wide-gap oxide of Ti, V, Nb, Ta, Mo or W, the gap in r²SCAN is typically 0 to 15% below the measured edge of absorption, by our tests."], "values": {"formation_energy_eV_per_atom": -2.84, "energy_above_hull_meV_per_atom": 50, "cohesive_energy_eV_per_atom": 6.13, "band_gap_eV": 3.4, "gap_is_direct": false, "least_direct_gap_eV": 3.43, "density_g_per_cm3": 7.77, "volume_Å3_per_atom": 13.79, "magnetic_order": "none", "formation_energy_with_spin_orbit_eV_per_atom": -2.834, "band_gap_with_spin_orbit_eV": 3.37, "least_direct_gap_with_spin_orbit_eV": 3.39, "dimensions_of_bonding": 3, "is_polar": true, "nearest_neighbours_Å": {"W–O": 1.85, "In–O": 2.13, "La–O": 2.52, "Ba–O": 2.77}, "neighbours": {"Ba1, Ba2 and Ba3": "12 O at 2.77 to 2.95 Å", "La": "12 O (3 at 2.52, 6 at 2.91 and 3 at 3.14 Å) [LaO₁₂ anticuboctahedron]", "In": "6 O (3 at 2.13 and 3 at 2.17 Å) [InO₆ octahedron]", "W1 and W2": "6 O at 1.85 to 2.00 Å [WO₆ octahedron, angles 87 to 97°]", "O1": "1 W at 1.97 Å, 1 In at 2.17 Å (W–O–In 179°) and 4 Ba (2 at 2.87, 1 at 2.91 and 1 at 2.95 Å)", "O2": "1 W at 1.85 Å, 2 Ba at 2.77 Å and 2 La at 2.91 Å", "O3": "1 W at 1.89 Å, 1 La at 2.52 Å and 3 Ba (1 at 2.84 and 2 at 2.87 Å)", "O4": "1 W at 2.00 Å, 1 In at 2.13 Å (W–O–In 178°), 3 Ba (2 at 2.87 and 1 at 2.91 Å) and 1 La at 3.14 Å"}, "shortest_distances_of_other_pairs_Å": {"Ba–W": 3.5, "Ba–In": 3.52, "La–W": 3.59, "Ba–La": 3.73, "La–In": 3.87}, "lowest_mixture_of_other_formulas": [{"formula": "Ba3In2WO9", "space_group": "Immm", "share_of_atoms": 0.395, "formation_energy_eV_per_atom": -2.616, "structure_is_from": "the Materials Project"}, {"formula": "BaWO4", "space_group": "I4_1/a", "share_of_atoms": 0.316, "formation_energy_eV_per_atom": -2.875, "structure_is_from": "the Materials Project"}, {"formula": "BaLa2WO7", "space_group": "P2_1/c", "share_of_atoms": 0.289, "formation_energy_eV_per_atom": -3.28, "structure_is_from": "the Materials Project"}], "energy_above_that_mixture_meV_per_atom": 50}, "structure": {"cell": {"a": 5.733, "c": 27.614}, "sites": [["Ba", "3a", 0, 0, 0], ["Ba", "3a", 0, 0, 0.158], ["Ba", "3a", 0, 0, 0.5793], ["La", "3a", 0, 0, 0.4293], ["In", "3a", 0, 0, 0.2892], ["W", "3a", 0, 0, 0.7119], ["W", "3a", 0, 0, 0.8657], ["O", "9b", 0.1577, 0.8423, 0.9093], ["O", "9b", 0.161, 0.839, 0.7457], ["O", "9b", 0.1711, 0.8289, 0.4969], ["O", "9b", 0.1738, 0.8262, 0.3343]], "relaxed_in": "r²SCAN", "before_relaxation": {"source": "a calculated one from the Materials Project", "space_group": "R3m", "cell": {"a": 5.814, "c": 27.961}, "sites": [["Ba", "3a", 0, 0, 0], ["Ba", "3a", 0, 0, 0.1568], ["Ba", "3a", 0, 0, 0.5779], ["La", "3a", 0, 0, 0.4297], ["In", "3a", 0, 0, 0.2887], ["W", "3a", 0, 0, 0.7112], ["W", "3a", 0, 0, 0.8649], ["O", "9b", 0.1585, 0.8415, 0.9084], ["O", "9b", 0.1618, 0.8382, 0.7454], ["O", "9b", 0.17, 0.83, 0.4957], ["O", "9b", 0.173, 0.827, 0.3339]]}}, "notes_on_the_results": {"notes": ["Through its 12 O, Ba1 shares faces with 4 Ba, 3 La, 3 In and 4 W, and corners with 9 Ba. Through its 12 O, Ba2 shares faces with 4 Ba, 3 La, 1 In and 3 W, and corners with 9 Ba and 3 W. Through its 12 O, Ba3 shares faces with 6 Ba, 1 La, 3 In and 4 W, and corners with 6 Ba and 3 La. Through its 12 O, La shares faces with 7 Ba, 1 In and 3 W, and corners with 3 Ba, 6 La and 3 W. Through its 6 O, In shares faces with 7 Ba and 1 La, and corners with 6 W. Through its 6 O, W1 shares faces with 4 Ba and 3 La, and corners with 3 Ba and 3 In. Through its 6 O, W2 shares faces with 7 Ba, and corners with 3 La and 3 In.", "The formation energy is relative to bcc Ba, double hcp La, tetragonal In, bcc W and O₂ molecules.", "No moments survive from a start with parallel spins.", "The band gap is indirect, from a point near k = (0.19, 0, 1.19) to a point near k = (0.45, 0, 1.21). The least direct gap lies at a point near k = (0.38, 0, 0.92). Here k is in the reciprocal axes of the conventional cell."]}, "run_times": {"relaxation_and_ground_state": ["The learned potential PET-MAD, first guess at the structure, which DFT may not use (19 atoms): 20 s on 4 vCPUs (AMD EPYC).", "r²SCAN single point, 3 runs (19 atoms): from 8 s (36 k-points) to 37 s (196 k-points) on 4 vCPUs, summing to 62 s.", "r²SCAN relaxation (19 atoms, 32 k-points, 6 steps): 22 s on 4 vCPUs (AMD EPYC).", "r²SCAN single point with band energies, 3 runs (19 atoms, 32 k-points): from 21 s (bands at 11 k-points) to 42 s (bands at 41 k-points) on 4 vCPUs (AMD EPYC), summing to 93 s.", "r²SCAN+SOC single point with band energies (19 atoms, 36 k-points, bands at 11 k-points): 19 s on 16 vCPUs (AMD EPYC).", "Together these used 18 vCPU-minutes."]}}